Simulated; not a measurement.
{"formula": "LuMg2Cr3S8", "space_group": "R-3m", "property": "orbital make-up of the electronic states", "method": {"name": "r²SCAN, with Löwdin's projections of the states", "program": "our DFT code", "known_error": "In our tests on 61 crystals, our DFT code and VASP agreed within 0.05 eV on a centre and 1 point on a share nine times in ten, but another choice of orbitals often changes a share by 10 to 60% of itself, and typically moves a centre by 0.1 eV, or by 0.3 for an early metal's d and 0.7 for a metal's p."}, "notes": ["Our DFT code projects the states on free atoms' orbitals, made orthogonal by Löwdin's method, and our own script averages over energy, so counts and shares are approximate.", "A shell's centre is the mean energy of the middle 80% of its filled states, over all its element's atoms, and its marks are the means around their 10% and 90% points. Its count includes its share of the bonds, so a formally empty shell has one too.", "The shares of the highest filled and the lowest empty state are means over any states that are degenerate with them. Those within 0.3 eV can differ, since a flatter band nearby can outweigh that state.", "The rest of the states lies in shells that aren't named, such as most elements' outer s, or in no orbital, as between the atoms. Most metals' empty p shells aren't projected on, so their neighbours' counts and shares take in part of that weight.", "The d shell of Lu is wide enough to take in part of the neighbours' states, so its weight in the filled states can be too high.", "r²SCAN puts Lu's filled 4f levels too high, so their centre is too shallow.", "These states are calculated without spin–orbit coupling, which would split Lu 4f.", "The remaining notes are on the crystal's structure and ground state.", "r²SCAN can choose the wrong magnetic order, or give one to a crystal that really has none."], "caution": "The crystal's structure or ground state is in some doubt; see the notes after the results.", "structure": {"cell": {"a": 7.309, "c": 18.107}, "sites": [["Lu", "3a", 0, 0, 0], ["Mg", "6c", 0, 0, 0.3755], ["Cr", "9d", 0.5, 0, 0.5], ["S", "6c", 0, 0, 0.2374], ["S", "18h", 0.1573, 0.8427, 0.0944]], "relaxed_in": "r²SCAN", "starting_structure": "a calculated one from the Materials Project"}, "values": {"filled_shells": {"Lu 5d": {"electrons_per_atom": 1.9, "centre_eV": null, "lower_mark_eV": null, "upper_mark_eV": -1.2}, "Lu 4f": {"electrons_per_atom": 14.0, "centre_eV": -3.51, "lower_mark_eV": -3.6, "upper_mark_eV": -3.4}, "Cr 3d": {"electrons_per_atom": 4.6, "centre_eV": -1.89, "lower_mark_eV": -4.7, "upper_mark_eV": -0.5}, "S 3p": {"electrons_per_atom": 4.9, "centre_eV": -2.45, "lower_mark_eV": -4.2, "upper_mark_eV": -0.7}}, "shares_within_0.3_eV_of_the_valence_band_top_percent": {"S 3p": 70, "Cr 3d": 26, "Lu 4f": 1, "Lu 5d": 1, "the rest": 3}, "shares_within_0.3_eV_of_the_conduction_band_bottom_percent": {"Cr 3d": 56, "S 3p": 27, "Lu 5d": 2, "the rest": 14}, "shares_of_the_highest_filled_state_percent": {"S 3p": 67, "Cr 3d": 30, "Lu 4f": 1, "the rest": 2}, "shares_of_the_lowest_empty_state_percent": {"Cr 3d": 59, "S 3p": 24, "Lu 5d": 4, "the rest": 13}}, "ground_state": {"method": "r²SCAN", "program": "our DFT code", "energy_above_hull_meV_per_atom": 37, "magnetic_order": "antiferromagnetic"}, "notes_on_the_results": {"notes": ["Part of Lu 5d lies far down, among the s bands, which pull its lower mark down to −12.2 eV, and can pull its centre too, which comes out at −4.37 eV, so neither is given as a value.", "Energies are from the valence-band top, and states are counted down to −12 eV, or −17 for Lu 5d, Cr 3d and S 3p. A shell may have gaps between its marks, so its centre is a mean and needn't be a level. Weight in a distant band can pull a mark far out, and the centre too.", "The remaining notes are on the crystal's structure and ground state.", "Without a U, the gap in r²SCAN of a compound with moments on an open d shell can be several times too narrow."]}, "run_times": {"this_property": ["Our DFT code, r²SCAN single point with density of states (28 atoms, 4×4×4 k-mesh, 9×9×9 k-mesh for the density of states, spin-polarised): 3.0 min on 16 vCPUs (Intel Xeon)."]}}